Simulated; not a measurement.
{"material": "amorphous Si₅₈Mg₄₂ oxide", "family": "silicate glasses and oxynitrides", "design": {"base": "Si", "second": "Mg", "second_percent": 42, "third": null, "third_percent": 0, "fourth": null, "fourth_percent": 0, "nitrogen": 0}, "nominal_atomic_percent": {"Mg": 16.28, "O": 61.24, "Si": 22.48}, "method": "One cell of this glass, which learned potentials quenched from the melt and DFT then relaxed. One cell's values scatter about the glass's. Springs kept the hot anions from pairing. So fast a quench leaves more disorder than a real glass has, and the composition may really crystallise or unmix. VASP then calculated the cells in r²SCAN+rVV10 at one k-point, without spin. A cell counts as relaxed if no force is over 0.15 eV/Å. A learned potential proposes how the ions follow a strain or a field, and directions in which it slides are pinned. That can leave one cell's modulus a fifth too high. The moduli are Voigt's averages, an upper bound. Neighbours are counted within 1.32 times the cation's usual distance to its three nearest anions, and their means are over the cations. The mean bond length averages each kind of bond's median. The formation energy is from the elements' crystals and molecules, whose runs had their own cutoff and k-meshes, with no correction. The electrons' responses are plain r²SCAN's. The spectrum is of independent electrons on a finer mesh, with the empty bands raised by HSE06's shift. Tauc's line is fitted where α is 30,000 to 200,000 per cm, and no gap is given where it ends well below the cells' lowest transitions. The index is at 633 nm, from ε∞ in a finite field, with that spectrum's dispersion.", "check_against_measurements": {"summary": "Against measurements on dense films and bulk glasses of oxides and oxynitrides, this method's mean error, and its root-mean-square error in a change, were: density 1% low and 5% (45 cases); Young's modulus 18% low and 21% (29 cases); index 1% high and 3% (34 cases); dielectric constant κ 3% low and 37% (76 cases); Tauc gap 13% low and 23% (31 cases, and 1 with no value). Over amorphous materials of all sorts, they were 1% high and 2% for 50 bond lengths, and 1% high and 13% for 53 coordination numbers. No formation energy or thermal conductivity was compared.", "properties": {"density": {"bar": "met", "least_change_taken_as_resolved": "12%"}, "Young's modulus": {"bar": "missed, with an error in a change of 21% (23% among films), against a bar of 11% and 64% for predicting no change", "least_change_taken_as_resolved": "26%"}, "refractive index": {"bar": "missed, with an error in a change of 4.1% among films, against a bar of 3.5% and 19% for predicting no change", "least_change_taken_as_resolved": "7%"}, "dielectric constant κ": {"bar": "missed, with an error in a change of 37% (45% among films), against a bar of 15% and 90% for predicting no change", "least_change_taken_as_resolved": "57%"}, "Tauc gap": {"bar": "missed, with an error in a change of 23%, against a bar of 9% and 39% for predicting no change", "least_change_taken_as_resolved": "26%"}, "mean bond length": {"bar": "missed, with an error in a change of 2.7% among films, against a bar of 2% and 22% for predicting no change", "least_change_taken_as_resolved": "4%"}, "mean coordination number": {"bar": "missed, with an error in a change of 13% (15% among films), against a bar of 10% and 69% for predicting no change", "least_change_taken_as_resolved": "17%"}}}, "atoms_in_the_cell": {"Mg": 16, "O": 60, "Si": 22}, "density_g_per_cm3": 2.661, "youngs_modulus_gpa": 89.858, "mean_coordination": 4.342, "mean_bond_length_angstrom": 1.816, "formation_energy_ev_per_atom": -2.979, "static_dielectric_constant": 6.265, "refractive_index": 1.566, "tauc_gap_ev": 5.922, "bulk_modulus_gpa": 58.762, "shear_modulus_gpa": 36.084, "electronic_dielectric_constant": 2.421, "hse06_gap_between_levels_at_gamma_ev": 5.484, "failures": [], "structure_from_the_learned_potential": {"cubic_cell_side_angstrom": 10.757, "positions_angstrom": {"Mg": [[6.35, 4.087, 9.651], [2.868, 5.429, 2.036], [7.273, 8.995, 0.359], [8.953, 7.793, 8.31], [2.841, 0.227, 7.355], [5.2, 8.295, 8.763], [3.426, 5.501, 5.268], [4.178, 1.064, 5.097], [6.457, 1.794, 3.521], [4.215, 3.027, 7.941], [7.422, 10.017, 3.885], [8.566, 7.596, 2.546], [10.457, 3.766, 0.517], [6.623, 6.274, 6.494], [1.84, 7.672, 7.39], [8.66, 1.725, 0.338]], "O": [[6.499, 3.863, 2.861], [3.258, 1.314, 8.92], [10.66, 0.316, 3.28], [3.861, 9.936, 6.048], [7.196, 4.878, 7.918], [9.866, 2.423, 1.846], [8.4, 7.153, 6.491], [3.072, 7.394, 5.767], [10.467, 2.164, 10.143], [5.361, 10.389, 9.192], [8.082, 5.839, 2.009], [1.685, 6.234, 3.72], [4.963, 6.881, 2.273], [0.864, 3.645, 5.223], [6.772, 8.83, 2.353], [0.995, 4.844, 1.671], [7.27, 2.749, 6.36], [3.398, 7.289, 8.689], [0.095, 6.97, 8.208], [2.38, 1.582, 6.01], [2.398, 0.465, 2.304], [0.66, 7.41, 10.707], [5.025, 1.5, 6.904], [9.979, 4.803, 3.712], [9.066, 8.444, 0.815], [7.36, 8.84, 8.941], [1.794, 5.333, 9.43], [7.414, 0.496, 7.681], [9.203, 4.411, 6.134], [4.143, 9.272, 1.901], [0.18, 7.694, 5.405], [8.072, 0.825, 2.796], [1.539, 9.043, 3.45], [4.893, 0.617, 3.171], [4.381, 0.808, 0.571], [6.709, 0.509, 5.136], [5.46, 7.864, 6.853], [10.171, 9.358, 9.418], [8.736, 8.665, 4.323], [5.742, 7.72, 10.6], [5.983, 5.151, 0.586], [5.571, 2.327, 9.466], [7.774, 3.499, 0.481], [7.645, 0.17, 10.416], [10.517, 7.161, 2.826], [9.993, 5.232, 10.101], [1.466, 9.59, 7.677], [5.124, 2.738, 4.588], [3.858, 4.661, 3.422], [10.435, 0.775, 7.895], [5.576, 5.345, 5.134], [0.587, 9.791, 1.055], [3.614, 6.097, 0.307], [5.152, 8.467, 4.337], [8.988, 2.945, 8.294], [9.646, 9.274, 6.926], [3.02, 4.079, 6.61], [4.45, 4.778, 8.965], [0.872, 3.015, 7.76], [9.44, 2.327, 4.482]], "Si": [[9.536, 1.49, 3.079], [6.567, 1.298, 6.528], [9.357, 8.18, 5.721], [5.15, 6.532, 0.697], [10.706, 9.974, 7.98], [3.965, 0.15, 1.971], [7.251, 4.588, 1.552], [0.305, 5.595, 2.876], [4.36, 8.438, 5.793], [10.438, 2.256, 8.558], [10.043, 3.749, 4.939], [10.505, 8.733, 0.164], [0.892, 7.691, 3.961], [1.085, 10.319, 2.495], [8.155, 3.785, 7.213], [3.328, 5.836, 9.395], [5.235, 8.42, 2.743], [4.61, 1.069, 9.743], [1.805, 3.028, 6.407], [7.041, 10.444, 8.998], [5.294, 4.201, 4.017], [0.387, 6.179, 9.599]]}}, "structure_relaxed_by_dft": {"cubic_cell_side_angstrom": 10.707, "positions_angstrom": {"Mg": [[6.296, 4.093, 9.55], [2.764, 5.157, 1.87], [7.272, 8.894, 0.337], [8.882, 7.674, 8.281], [2.826, 0.239, 7.299], [5.141, 8.254, 8.717], [3.32, 5.465, 5.136], [4.133, 1.052, 5.033], [6.508, 1.809, 3.528], [4.179, 3.014, 7.845], [7.344, 9.979, 3.837], [8.567, 7.613, 2.557], [10.14, 3.807, 0.512], [6.538, 6.269, 6.424], [1.79, 7.659, 7.309], [8.661, 1.602, 0.464]], "O": [[6.516, 3.851, 2.874], [3.225, 1.343, 8.863], [10.667, 0.271, 3.388], [3.808, 9.909, 5.953], [7.156, 4.949, 7.898], [9.96, 2.358, 1.894], [8.323, 7.124, 6.439], [2.988, 7.383, 5.648], [10.37, 2.175, 10.116], [5.313, 10.338, 9.162], [8.048, 5.874, 1.995], [1.656, 6.101, 3.754], [5.004, 6.802, 2.256], [0.82, 3.632, 5.165], [6.771, 8.772, 2.311], [0.868, 4.828, 1.606], [7.148, 2.808, 6.388], [3.337, 7.253, 8.628], [0.101, 6.967, 8.164], [2.348, 1.59, 5.967], [2.477, 0.459, 2.447], [0.708, 7.394, 10.666], [4.974, 1.456, 6.852], [9.856, 4.783, 3.67], [9.077, 8.441, 0.84], [7.322, 8.786, 8.896], [1.753, 5.278, 9.397], [7.375, 0.523, 7.681], [9.122, 4.43, 6.093], [4.147, 9.199, 1.839], [0.176, 7.65, 5.427], [8.089, 0.801, 2.735], [1.626, 8.958, 3.499], [5.024, 0.532, 3.136], [4.314, 0.844, 0.575], [6.771, 0.548, 5.122], [5.367, 7.835, 6.805], [10.171, 9.377, 9.424], [8.697, 8.668, 4.308], [5.73, 7.608, 10.514], [5.987, 5.049, 0.574], [5.561, 2.321, 9.421], [7.922, 3.485, 0.58], [7.59, 0.142, 10.41], [10.508, 7.163, 2.858], [9.847, 5.312, 10.021], [1.456, 9.569, 7.626], [5.084, 2.701, 4.531], [3.825, 4.588, 3.297], [10.354, 0.8, 7.842], [5.474, 5.333, 5.074], [0.666, 9.76, 1.122], [3.605, 5.998, 0.289], [5.14, 8.42, 4.289], [8.919, 2.983, 8.266], [9.576, 9.231, 6.93], [2.976, 4.089, 6.541], [4.417, 4.747, 8.877], [0.834, 3.036, 7.718], [9.336, 2.302, 4.497]], "Si": [[9.552, 1.444, 3.113], [6.536, 1.309, 6.515], [9.301, 8.161, 5.705], [5.14, 6.434, 0.689], [10.647, 9.951, 7.957], [4.01, 0.127, 1.975], [7.268, 4.578, 1.572], [0.263, 5.573, 2.862], [4.3, 8.409, 5.713], [10.359, 2.27, 8.53], [9.946, 3.741, 4.902], [10.521, 8.729, 0.198], [0.967, 7.612, 4.021], [1.154, 10.25, 2.584], [8.092, 3.828, 7.194], [3.284, 5.794, 9.322], [5.24, 8.35, 2.694], [4.572, 1.081, 9.695], [1.757, 3.033, 6.361], [7.001, 10.393, 8.977], [5.245, 4.17, 3.964], [0.376, 6.177, 9.561]]}}, "run_times": ["melt and quench on the learned potential PET-MAD-S 1.6 (with VASP's single points, to correct its pressure), 3 runs (98 atoms): 10,063 to 10,141 s each on 4 vCPUs (AMD EPYC).", "r²SCAN+rVV10 relaxation in VASP, 6 runs (98 to 101 atoms): 191 to 503 s each on 16 vCPUs (AMD EPYC, Intel Xeon).", "r²SCAN response to a field in VASP, 4 runs (98 atoms): 659 to 1,236 s each on 16 vCPUs (AMD EPYC, Intel Xeon).", "r²SCAN+rVV10 force constants in VASP, 4 runs (98 atoms): 422 to 551 s each on 16 vCPUs (AMD EPYC, Intel Xeon).", "r²SCAN+rVV10 elastic constants in VASP, 6 runs (98 to 101 atoms): 529 to 986 s each on 16 vCPUs (AMD EPYC, Intel Xeon).", "HSE06 levels in VASP, 4 runs (98 atoms): 94 to 182 s each on 16 vCPUs (AMD EPYC).", "r²SCAN optical spectrum in VASP, 4 runs (98 atoms): 309 to 784 s each on 16 vCPUs (AMD EPYC, Intel Xeon).", "melt and quench on the learned potential PET-MAD-S 1.6, 3 runs (98 to 101 atoms): 4,526 to 6,901 s each on 4 vCPUs (AMD EPYC)."]}